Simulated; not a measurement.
{"formula": "TaNi14Zn", "space_group": "P4/mmm", "property": "magnetic ground state among collinear orders", "method": {"name": "r²SCAN", "program": "dft", "known_error": "On metals of V to Ni other than oxides and halides in our tests, it told rightly whether a magnet has a net moment or is an antiferromagnet in 82 of 96, made strong magnets' net moments 14% too large on average, and gave moments to 13 of 22 that have no magnetic order. Its competing phases and elements may have used any of our builds. Put on one zero, their energies agreed within 0.13 meV per atom in nine of ten, but about one magnetic run in fifty ended in another state."}, "notes": ["The moments are spins alone, and a site's is that within a sphere whose radius is about 0.4 of its atom's shortest bond.", "A label such as Ni1 counts that element's sites, in the structure's order.", "The values with spin–orbit coupling rest on a further run, with no atom moved and the spins started along c. All the others leave it out.", "Moments that are too large can reverse the polarisation's sign, as they do in iron.", "In our tests r²SCAN made most magnetic metals' net moments too large, a few by over half. A weak moment can be several times too large, and even a large one may not be real."], "caution": "Some of these results are doubtful; see the notes after them.", "structure": {"cell": {"a": 5.004, "c": 7.057}, "sites": [["Ta", "1a", 0, 0, 0], ["Ni", "1b", 0, 0, 0.5], ["Ni", "1d", 0.5, 0.5, 0.5], ["Ni", "2e", 0, 0.5, 0.5], ["Ni", "2f", 0, 0.5, 0], ["Ni", "8r", 0.2513, 0.2513, 0.2581], ["Zn", "1c", 0.5, 0.5, 0]], "relaxed_in": "r²SCAN", "starting_structure": "a calculated one from the Alexandria database"}, "values": {"magnetic_order": "ferromagnetic", "kind_of_order_is_decided_in_this_method": true, "net_moment_μB_per_formula_unit": 7.1, "magnetisation_T": 0.47, "site_moments_μB": {"Ta": -0.11, "Ni1": 1.02, "Ni2": 0.81, "Ni3": 0.76, "Ni4": 0.22, "Ni5": 0.53}, "spin_polarisation_at_fermi_level_percent": -74, "with_spin_orbit": {"sizes_of_spin_moments_μB": {"Ni": {"from": 0.23, "to": 1.0}}, "net_spin_moment_μB_per_formula_unit": 6.94}, "without_it_on_the_same_k_points": {"sizes_of_spin_moments_μB": {"Ni": {"from": 0.23, "to": 1.0}}, "net_spin_moment_μB_per_formula_unit": 6.96}, "list_of_orders": [{"order": "parallel spins", "energy_meV_per_magnetic_atom": 0}, {"order": "spins opposed in all of the Ni5–Ni5 pairs at 3.64 Å", "energy_meV_per_magnetic_atom": 4.4}, {"order": "no moments", "energy_meV_per_magnetic_atom": 60}]}, "ground_state": {"method": "r²SCAN", "program": "dft", "energy_above_hull_meV_per_atom": 54}, "notes_on_the_results": {"notes": ["By their coarse meshes of k-points, the list's energies can be several meV off.", "The polarisation is averaged over about 0.1 eV, and is negative since it favours the minority spin.", "This is the lowest state found from 11 collinear starts. The list's distances and energies, per magnetic atom, are from rougher runs with fewer k-points, on the structure relaxed from parallel spins. With the two compared states relaxed and with the full k-points, the best other state lies 4.8 meV per magnetic atom higher. The atoms that count as magnetic here are 6/7 of the Ni."]}}